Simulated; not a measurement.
{"material": "amorphous As₂₅Ge₂₄Te₅₁", "nominal_atomic_percent": {"As": 25.0, "Ge": 24.0, "Te": 51.0}, "how_its_cells_were_made": "A learned potential (a NEP) cooled 6 melts of about 100 atoms (starting temperature 1200 K) at 0.7 K/ps, under 0.3 GPa, and another, PET-MAD, annealed them. VASP, in r²SCAN+rVV10 without spin, then relaxed each glass's atoms and volume at 0 K. The melts were cooled under a load, which was chosen to bring six trial glasses near their measured densities. So fast a quench leaves more disorder than a real glass has, and the composition may really crystallise or unmix.", "cell": "Number 5 of 6. One cell's values scatter about the glass's.", "atoms_in_the_cell": {"As": 24, "Ge": 23, "Te": 49}, "structure": {"method": "A learned potential's quench, last relaxed in r²SCAN+rVV10 by our DFT code.", "cubic_cell_side_angstrom": 14.482, "positions_angstrom": {"As": [[1.66, 1.47, 12.94], [0.22, 2.31, 11.12], [11.21, 7.9, 0.22], [3.41, 10.22, 5.26], [0.65, 8.1, 1.02], [4.37, 4.87, 10.53], [10.73, 0.22, 6.2], [14.35, 5.77, 0.76], [10.0, 11.81, 8.26], [4.83, 3.53, 12.54], [10.45, 2.81, 3.38], [7.56, 7.15, 13.41], [7.87, 6.63, 3.07], [6.38, 8.4, 11.33], [12.24, 6.38, 1.91], [9.39, 2.28, 5.55], [6.73, 7.66, 9.08], [11.24, 3.66, 6.5], [13.89, 7.79, 3.18], [4.4, 6.37, 6.68], [5.84, 9.66, 1.83], [12.5, 2.34, 4.78], [8.82, 13.87, 7.52], [1.2, 4.49, 11.79]], "Ge": [[13.09, 14.12, 13.69], [1.43, 1.89, 8.95], [3.86, 1.35, 11.87], [1.77, 14.05, 5.65], [0.49, 13.21, 10.27], [4.38, 7.04, 11.8], [7.66, 12.94, 5.38], [13.64, 5.36, 12.95], [8.94, 2.64, 9.45], [5.5, 10.78, 11.54], [0.61, 5.47, 9.6], [4.35, 4.78, 4.75], [6.19, 4.2, 1.19], [7.1, 2.57, 12.38], [4.47, 12.9, 8.52], [4.45, 13.24, 1.01], [9.64, 0.59, 2.66], [7.67, 9.3, 0.24], [1.64, 2.47, 3.48], [8.63, 7.8, 6.27], [6.66, 5.3, 9.7], [11.25, 12.12, 10.49], [11.65, 9.74, 5.61]], "Te": [[6.58, 11.57, 9.25], [9.61, 14.38, 0.15], [6.97, 1.71, 0.38], [2.29, 7.69, 5.78], [14.23, 4.19, 4.13], [9.02, 10.21, 5.36], [1.14, 13.37, 13.19], [7.65, 0.67, 10.61], [12.32, 11.83, 7.01], [1.65, 4.12, 7.64], [12.48, 5.4, 9.55], [9.97, 10.17, 11.84], [2.39, 11.53, 9.18], [11.58, 12.4, 0.43], [10.86, 13.23, 3.98], [8.66, 4.59, 11.41], [2.32, 10.96, 2.97], [11.41, 2.09, 8.7], [11.77, 3.54, 13.41], [1.66, 7.86, 9.31], [5.09, 6.8, 14.3], [6.65, 12.18, 2.34], [6.09, 8.04, 5.52], [7.77, 11.39, 13.01], [11.84, 0.05, 11.38], [2.08, 8.2, 12.01], [6.8, 4.3, 3.9], [7.2, 0.62, 3.64], [12.24, 7.58, 6.83], [2.85, 5.84, 2.9], [10.09, 6.41, 4.6], [0.67, 0.1, 3.2], [12.61, 7.32, 11.54], [12.77, 10.13, 3.28], [9.36, 7.69, 8.75], [2.99, 3.45, 1.44], [8.76, 5.39, 0.93], [4.95, 13.63, 12.67], [4.91, 13.07, 5.95], [9.76, 9.44, 1.81], [7.39, 3.83, 7.67], [13.21, 1.9, 0.63], [3.63, 2.29, 5.25], [14.36, 0.28, 7.58], [1.02, 11.39, 5.55], [4.01, 1.15, 9.22], [3.95, 10.6, 0.3], [13.57, 10.92, 10.51], [13.33, 9.41, 14.13]]}}, "density": {"method": "The volume that VASP's r²SCAN+rVV10 gave after the learned potential's quench.", "known_error": "It was about 4% under the measured density in 32 chalcogenide glasses and films.", "g_per_cm3": 5.31}, "thermal_conductivity": {"method": "Calculated by the harmonic theory of Allen and Feldman, in r²SCAN+rVV10 without spin, by our plane-wave PAW DFT code. That relaxed the cell's atoms again at its volume, to 0.003 eV/Å, and found its force constants by perturbation theory, at 300 eV and Γ. They were interpolated to 4×4×4 wavevectors. The long-ranged forces of the Born charges are left out in this cell, where the filled and empty levels at that k-point, which may be a defect's, lie within 0.5 eV, and the levels there are smeared by 0.05 eV. A mode's diffusivity sums its couplings to the others by the heat flux, and we gave that sum's delta function a Gaussian's standard deviation of 0.34 meV, which is four spacings of the lower half of the modes. The modes have Bose–Einstein statistics, and the structure is frozen at every temperature. Anharmonicity, the long free paths of sound waves, any electrons' heat and a film's interfaces are left out.", "known_error": "It usually reads low, and it failed its check on changes. For about 35 chalcogenide glasses and films at room temperature, it gave a median of about 0.75 of the measured value, and 0.6 to 1.15 for eight in ten. Most bulk selenides read about 0.7, as did Ge₂Sb₂Te₅, the best-measured film, while one laboratory's films and two Te-rich glasses mostly read high. It followed the changes among bulk Ge–Ga–Se glasses, but among like tellurides it did worse than assuming none. Other temperatures are unchecked, and many such glasses soften or crystallise below 600 K.", "at_300_k_w_per_m_k": 0.136, "along_x_y_and_z_at_300_k_w_per_m_k": [0.127, 0.132, 0.15], "by_temperature_w_per_m_k": {"100 K": 0.127, "150 K": 0.133, "200 K": 0.135, "250 K": 0.136, "300 K": 0.136, "400 K": 0.137, "500 K": 0.137, "600 K": 0.137}}, "run_times": ["r²SCAN+rVV10 relaxation, perturbation theory and Allen–Feldman sums in our DFT code (96 atoms): 936 s on 16 vCPUs (AMD EPYC)."]}